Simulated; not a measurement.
{"formula": "KTlUCl6", "space_group": "P-31c", "property": "magnetic ground state among collinear orders", "method": {"name": "r²SCAN+U (U = 1 eV on uranium)", "program": "dft", "known_error": "On oxides and halides of Ce and uranium we have tested it on only two measured magnets, which are too few to give its error."}, "notes": ["The moments are spins alone, and a site's is that within a sphere whose radius is about 0.4 of its atom's shortest bond.", "The values with spin–orbit coupling rest on a further run, with no atom moved and the spins started along c. All the others leave it out. A small change in an actinide's spin doesn't show that the coupling matters little.", "The moments on uranium are the spins alone, without the orbital moment, which opposes the spin and is usually as large or larger. The real moments on uranium, and their order, may be quite different, or they may vanish.", "In our tests on UO₂, CeO₂ and CeF₃, the gap in r²SCAN+U was about 1 to 3 eV too narrow (against the measured gaps in Chen and Kaltsoyannis, J. Phys. Chem. C 126, 11426, 2022; Lukens et al., Chemical Science, 2023; and Itoh et al., Journal of Luminescence, 2009).", "With spin–orbit coupling a gap in r²SCAN+U is usually too narrow, so it needn't be nearer the real one than the gap without."], "caution": "Some of these results are doubtful; see the notes after them.", "values": {"magnetic_order": "ferromagnetic", "kind_of_order_is_decided_in_this_method": false, "net_moment_μB_per_formula_unit": 2.0, "magnetisation_T": 0.073, "site_moments_μB": {"U": 1.89}, "with_spin_orbit": {"sizes_of_spin_moments_μB": {"U": 1.77}, "net_spin_moment_μB_per_formula_unit": 1.9}, "without_it_on_the_same_k_points": {"sizes_of_spin_moments_μB": {"U": 1.89}, "net_spin_moment_μB_per_formula_unit": 2.0}, "list_of_orders": [{"order": "parallel spins", "energy_meV_per_magnetic_atom": 0}, {"order": "spins opposed in 2/3 of the U–U pairs at 7.66 Å", "energy_meV_per_magnetic_atom": 0.0}, {"order": "spins opposed in all of the U–U pairs at 7.66 Å", "energy_meV_per_magnetic_atom": 0.0}, {"order": "spins opposed in half of the U–U pairs at 7.66 Å", "energy_meV_per_magnetic_atom": 0.1}]}, "structure": {"cell": {"a": 7.672, "c": 12.493}, "sites": [["K", "2c", "1/3", "2/3", 0.25], ["Tl", "2b", 0, 0, 0], ["U", "2d", "2/3", "1/3", 0.25], ["Cl", "12i", 0.049, 0.387, 0.6288]], "relaxed_in": "r²SCAN+U (U = 1 eV on uranium)", "starting_structure": "a calculated one from the Alexandria database"}, "ground_state": {"method": "r²SCAN+U", "program": "dft", "energy_above_hull_meV_per_atom": 19}, "notes_on_the_results": {"notes": ["By their coarse meshes of k-points, the list's energies can be several meV off.", "The magnetic order is undecided, since the lowest states are too close to rank with confidence. One of them has opposed spins and no net moment, and the values are for another. The spins lie 7.7 Å or more apart and hardly couple, so they would be paramagnetic at all but the lowest temperatures.", "This is the lowest state found from six collinear starts. The list's distances and energies, per U, are from rougher runs with fewer k-points, on the structure relaxed from parallel spins. The gap depends on the order: in r²SCAN+U and on the same k-points, another state, with opposed spins and no net moment, has a gap that is 0.07 eV wider. The list leaves out further states, from +0.1 up.", "The electrons with a U may settle in several states, and this is the lowest that a search found in this cell."]}}